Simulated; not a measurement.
{"formula": "LaFeIrGe2", "space_group": "I-4m2", "property": "Mössbauer parameters", "of": {"nucleus": "193Ir"}, "method": {"name": "r²SCAN", "program": "dft", "known_error": "These runs use the DFT code's usual PAW data, as the ground state did."}, "notes": ["The hyperfine field rests on the calculated magnetic order, leaves out its orbital and dipolar parts, which can be as large, and isn't given as a value. It has hardly been tested at this nucleus, and may be several times off.", "Spin–orbit coupling is left out, which can move the gradients at and beside Ir. In our tests it moved some heavy elements' by next to nothing, and Bi's in Bi₂Se₃ by over half.", "The gradients are those of the magnetic state, whose order, uneven filling of the orbitals or slight distortion can give a site a gradient or an asymmetry that the structure's symmetry forbids.", "The remaining notes are on the crystal's structure and ground state.", "r²SCAN puts the magnetic metals Cr, Fe and Co too low in energy beside many of their compounds, so one that has been made can seem unstable, most of all where that element is among its competing phases.", "r²SCAN can give a metal moments that are too large, or that the real one lacks, and can choose the wrong order."], "caution": "The crystal's structure or ground state is in some doubt; see the notes after the results.", "values": {"sites": {"Ir": {"isomer_shift_mm_per_s": -0.27, "quadrupole_splitting_mm_per_s": -0.09, "Vzz_1e21_V_per_m2": -0.54, "asymmetry": 0.44, "Vzz_axis": "at right angles to c", "contact_hyperfine_field_T": null}}}, "structure": {"cell": {"a": 4.18, "c": 10.657}, "sites": [["La", "2a", 0, 0, 0], ["Fe", "2c", 0, 0.5, 0.25], ["Ir", "2d", 0, 0.5, 0.75], ["Ge", "4e", 0, 0, 0.3735]], "relaxed_in": "r²SCAN", "starting_structure": "a guess, made by putting other elements into a structure that a learned potential had relaxed, and scaling its cell"}, "ground_state": {"method": "r²SCAN", "program": "dft", "energy_above_hull_meV_per_atom": 77, "magnetic_order": "antiferromagnetic"}, "notes_on_the_results": {"notes": ["The parameters are for atoms at rest. Velocities are for the γ ray of 73 keV. The splitting has the sign of eQVzz, for the ground level's tabulated quadrupole moment Q of +751 mb (Stone, IAEA, INDC(NDS)-0833, 2021).", "At Ir the calculation gives a contact hyperfine field of size 13.6 T.", "By Löwdin's projections in the DFT code, Ir's d orbitals hold 8.12 electrons, and dxy + dx²−y² − (dxz + dyz)/2 − dz² is −0.02, with z along the axis of Vzz. These counts move charge from anions to cations, so they compare only between sites with like neighbours, and to about 0.03 electron. A positive imbalance makes Vzz more positive, but uneven p orbitals, which aren't counted, often outweigh it.", "The isomer shift is against Ir metal, from the density at the nucleus by a straight line that is fitted to the measured shifts of 7 sites. So few sites make the known error itself unsure, and five of them are complex ions, which we calculated in salts of our own choice.", "The remaining notes are on the crystal's structure and ground state.", "In its magnetic order, a distortion strains the crystal by up to 0.7%, which is averaged out in the structure that is given."]}, "run_times": {"this_property": ["r²SCAN single point with electric field gradients (10 atoms, 2,160 k-points, spin-polarised): 96 s on 16 vCPUs (Intel Xeon).", "r²SCAN single point with electric field gradients on a coarser k-mesh as a check (10 atoms, 1,024 k-points, spin-polarised): 1.7 min on 16 vCPUs (Intel Xeon).", "r²SCAN single point (10 atoms, 560 k-points, spin-polarised): 81 s on 16 vCPUs (AMD EPYC).", "Together these used 75 vCPU-minutes."]}}